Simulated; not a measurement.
{"formula": "Ag2BiO3", "space_group": "Pnn2", "property": "relaxed structure and formation energy", "method": {"name": "r²SCAN", "program": "dft", "known_error": "On oxides and halides in our tests, it missed measured formation enthalpies by 0.07 eV per atom and volumes by 1% on average. Its competing phases and elements may have used any of our builds. Put on one zero, their energies agreed within 0.13 meV per atom in nine of ten, but about one magnetic run in fifty ended in another state."}, "notes": ["The values with spin–orbit coupling rest on a further run, with no atom moved. All the others leave it out. In our tests on four compounds of Pb, formation energies lay 0.12 eV per atom below measured enthalpies on average without the coupling, and 0.03 below with it.", "The hull is built from a list of measured and predicted phases of these elements, in the same method. Most of those were relaxed by a learned potential and then loosely by DFT, which in a few left the potential's cell as it was.", "In our tests the cohesive energies of 22 transition metals missed by 0.4 eV per atom on average, and a compound carries its elements' errors in proportion.", "Without spin–orbit coupling, which lowers free atoms of Tl, Pb, Bi and Po, the cohesive energy is too high.", "A label such as Ag1 counts that element's sites, in the structure's order.", "The formation energy is relative to fcc Ag, rhombohedral Bi and O₂ molecules.", "r²SCAN puts Cu's and Ag's filled d levels too high, so such a compound's gap is typically 0.8 to 1.5 eV too narrow, and can close."], "structure": {"cell": {"a": 6.041, "b": 6.302, "c": 9.594}, "sites": [["Ag", "4c", 0.0278, 0.2466, 0], ["Ag", "4c", 0.2467, 0.4989, 0.257], ["Bi", "2a", 0, 0, 0.3555], ["Bi", "2b", 0, 0.5, 0.646], ["O", "4c", 0.1086, 0.7862, 0.5076], ["O", "4c", 0.1738, 0.8156, 0.1969], ["O", "4c", 0.197, 0.6786, 0.8187]], "relaxed_in": "r²SCAN", "before_relaxation": {"source": "a measured one from the Crystallography Open Database", "space_group": "Pc", "cell": {"a": 5.955, "b": 6.31, "c": 11.059, "beta": 120.06}, "sites": [["Ag", "2a", 0, 0.0001, 0], ["Ag", "2a", 0.0452, 0.497, 0.9926], ["Ag", "2a", 0.0562, 0.2353, 0.2609], ["Ag", "2a", 0.5316, 0.2373, 0.2403], ["Bi", "2a", 0.3805, 0.2528, 0.8448], ["Bi", "2a", 0.678, 0.2662, 0.6361], ["O", "2a", 0.0325, 0.0859, 0.8051], ["O", "2a", 0.0756, 0.4529, 0.7015], ["O", "2a", 0.3889, 0.0925, 0.676], ["O", "2a", 0.4415, 0.4383, 0.0174], ["O", "2a", 0.6097, 0.0157, 0.9762], ["O", "2a", 0.6538, 0.4339, 0.8098]]}}, "values": {"formation_energy_eV_per_atom": -0.641, "energy_above_hull_meV_per_atom": 0, "cohesive_energy_eV_per_atom": 3.4, "band_gap_eV": 0.97, "gap_is_direct": true, "least_direct_gap_eV": 0.97, "density_g_per_cm3": 8.6, "volume_Å3_per_atom": 15.22, "magnetic_order": "none", "formation_energy_with_spin_orbit_eV_per_atom": -0.559, "band_gap_with_spin_orbit_eV": 0.93, "least_direct_gap_with_spin_orbit_eV": 0.93, "dimensions_of_bonding": 3, "is_polar": true, "nearest_neighbours_Å": {"Bi–O": 2.09, "Ag–O": 2.12}, "neighbours": {"Ag1": "3 O (1 at 2.21, 1 at 2.26 and 1 at 2.28 Å) and 5 Ag at 3.12 to 3.27 Å [AgO₃ trigonal plane]", "Ag2": "4 O (2 at 2.12 to 2.13 and 2 at 2.88 to 3.12 Å, the nearest two 177° apart) and 3 Ag (1 at 2.98, 1 at 3.06 and 1 at 3.12 Å) [1 more O at 3.27 Å]", "Bi1": "6 O (2 at 2.09 and 4 at 2.18 Å) [BiO₆ octahedron, angles 76 to 101°]", "Bi2": "6 O (4 at 2.33 and 2 at 2.34 Å)", "O1": "2 Bi at 2.09 and 2.33 Å and 2 Ag at 2.21 and 2.88 Å", "O2 and O3": "2 Ag at 2.12 to 2.28 Å and 2 Bi at 2.18 to 2.34 Å"}, "shortest_distances_of_other_pairs_Å": {"Ag–Bi": 3.54, "Bi–Bi": 3.63}, "lowest_mixture_of_other_formulas": [{"formula": "Ag25Bi3O18", "space_group": "P-3", "share_of_atoms": 0.469, "formation_energy_eV_per_atom": -0.352, "structure_is_from": "the Materials Project"}, {"formula": "Bi4O7", "space_group": "P-1", "share_of_atoms": 0.374, "formation_energy_eV_per_atom": -1.197, "structure_is_from": "the Materials Project"}, {"formula": "AgO", "space_group": "P2_1/c", "share_of_atoms": 0.157, "formation_energy_eV_per_atom": -0.156, "structure_is_from": "the Materials Project"}], "energy_above_that_mixture_meV_per_atom": -3}, "measured": ["Measured at an unlisted temperature: a = 5.983 Å, b = 6.324 Å and c = 9.576 Å (Oberndorfer et al., Solid State Sciences, 2006; COD 1509761). The relaxed volume is 0.8% larger. In the measured cell, the relaxed fractional coordinates put every atom within 0.04 Å of its measured place.", "The calculation began from the structure of COD 1509763 (Oberndorfer et al., Solid State Sciences, 2006, doi:10.1016/j.solidstatesciences.2006.02.002).", "The measured optical gap is about 1.25 eV, at an unstated temperature, by spectroscopic ellipsometry, on a polycrystal, taken here to be of the form with space group Pnn2 (Oudah et al., arXiv:2106.09075, 2021).", "Measured: band gap 1.25 eV (orthorhombic Pnn2, ceramic, spectroscopic ellipsometry).", "Measured: volume 15.10 Å³/atom (diffraction)."], "notes_on_the_results": {"notes": ["DFT reaches this structure both by itself and after a learned potential has taken the relaxation's first steps. No distortion of lower symmetry was looked for, except any that an order of spins or orbitals brings, so the crystal may be unstable against one.", "The crystal's relaxation began in space group Pc with 24 atoms in the primitive cell, and ended within 0.03 Å of the higher symmetry of space group Pnn2.", "Through its 3 O, Ag1 shares corners with 4 Ag (Ag–O–Ag 69 to 100°) and 6 Bi. Through its 4 O, Ag2 shares edges with 2 Bi, and corners with 6 Ag (Ag–O–Ag 69 to 146°) and 4 Bi. Through its 6 O, each Bi shares edges with 2 Ag and 2 Bi, and corners with 10 Ag and 2 Bi (Bi–O–Bi 144°).", "Another structure of this formula, a measured one (COD 1509763) in space group Pc, is level with the crystal, and has nearly the same volume.", "The relaxed crystal is itself among the listed phases, one from the Materials Project, and the Materials Project or the COD lists a sample in its space group.", "No lower state came from starting with parallel or opposed spins.", "The band gap is direct, at the zone-boundary point k = (0.5, 0.5, 0.5). Here k is in the reciprocal axes of the conventional cell."]}, "run_times": {"relaxation_and_ground_state": ["The learned potential PET-MAD, first guess at the structure, which DFT may not use (24 atoms): 17 s on 4 vCPUs (Intel Xeon).", "r²SCAN single point, 2 runs (24 atoms, 24 k-points, spin-polarised): 10 to 18 s each on 16 vCPUs (AMD EPYC).", "r²SCAN single point, 3 runs (24 atoms, 18 k-points): from 13 s (light settings) to 27 s (spin-polarised, light settings) on 4 vCPUs, summing to 65 s.", "r²SCAN relaxation, 3 runs (24 atoms): from 22 s (24 k-points, 2 steps) to 68 s (24 k-points, 12 steps) on 4 vCPUs, summing to 2.3 min.", "r²SCAN relaxation (24 atoms, 96 k-points, 2 steps): 16 s on 16 vCPUs (AMD EPYC).", "r²SCAN single point with band energies (24 atoms, 24 k-points, bands at 86 k-points): 34 s on 16 vCPUs (AMD EPYC).", "r²SCAN single point with band energies (24 atoms, 24 k-points, bands at 11 k-points): 33 s on 4 vCPUs (AMD EPYC).", "r²SCAN+SOC single point with band energies (24 atoms, 18 k-points, bands at 12 k-points): 44 s on 16 vCPUs (AMD EPYC).", "Together these used 49 vCPU-minutes."]}}